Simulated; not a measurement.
{"series": "Ions by the loss of X from Ga(PMe3)X3, in the gas", "what_changes": "the ligand X", "about": "These values are gathered from the members' own records, and the series may have further members that aren't given here. A pair of members is compared in the methods that have both. The methods disagree on it if two put it in opposite orders, each by more than any stated margin, and it's otherwise too close to tell if one is within that margin. Signs are counted likewise. A percentage is null where the mean size is within the margin. Agreement between methods doesn't show that they're right.", "quantities": [{"quantity": "the threshold at 0 K of dissociative attachment, with the electron on what is lost, in eV", "methods_and_checks": ["A threshold is the least energy that an electron has to bring for the parts at rest, with no barrier or resonance calculated, and a negative one means that the step gives out energy. Single points in PySCF, in a triple-zeta basis with diffuse functions (quadruple zeta for CCSD(T)), on ωB97X-D3(BJ) structures, with a shared spin–orbit shift and, unless the value is vertical, zero-point energy. A member may never have been made. Each ion has the lowest form that any start reached. Other isomers weren't searched for, and may lie lower. Thresholds of attachment aren't checked against measurements."], "members": [{"member": "e⁻ + GaH3(PMe3) → GaH2(PMe3) + H⁻ (X = H)", "ωB97M-V": 2.69, "PBE0-D3(BJ)": 2.72, "r²SCAN-D4": 2.64, "B2GP-PLYP-D3(BJ)": 2.87, "CCSD(T)": 2.73}, {"member": "e⁻ + GaMe3(PMe3) → GaMe2(PMe3) + CH3⁻ (X = Me)", "ωB97M-V": 3.22, "PBE0-D3(BJ)": 3.21, "r²SCAN-D4": 3.08, "B2GP-PLYP-D3(BJ)": 3.26}, {"member": "e⁻ + GaF3(PMe3) → GaF2(PMe3) + F⁻ (X = F)", "ωB97M-V": 2.27, "PBE0-D3(BJ)": 2.27, "r²SCAN-D4": 2.26, "B2GP-PLYP-D3(BJ)": 2.34}, {"member": "e⁻ + GaCl3(PMe3) → GaCl2(PMe3) + Cl⁻ (X = Cl)", "ωB97M-V": 0.9, "PBE0-D3(BJ)": 0.91, "r²SCAN-D4": 0.85, "B2GP-PLYP-D3(BJ)": 1.0}, {"member": "e⁻ + GaBr3(PMe3) → GaBr2(PMe3) + Br⁻ (X = Br)", "ωB97M-V": 0.54, "PBE0-D3(BJ)": 0.57, "r²SCAN-D4": 0.48, "B2GP-PLYP-D3(BJ)": 0.67}], "agreement": {"margin": 0.05, "all methods": {"on_each_member's_sign": {"agree": 5, "disagree": 0}, "on_each_pair's_order": {"agree": 10, "disagree": 0}}, "PBE0-D3(BJ) against ωB97M-V": {"on_each_member's_sign": {"agree": 5, "disagree": 0}, "on_each_pair's_order": {"agree": 10, "disagree": 0}, "mean_difference": 0.012, "mean_absolute_difference_as_percent_of_the_mean_size": 0.8, "mean_absolute_difference_in_changes_between_members_as_percent_of_their_mean_size": 1.5}, "r²SCAN-D4 against ωB97M-V": {"on_each_member's_sign": {"agree": 5, "disagree": 0}, "on_each_pair's_order": {"agree": 10, "disagree": 0}, "mean_difference": -0.062, "mean_absolute_difference_as_percent_of_the_mean_size": 3.2, "mean_absolute_difference_in_changes_between_members_as_percent_of_their_mean_size": 3.8}, "B2GP-PLYP-D3(BJ) against ωB97M-V": {"on_each_member's_sign": {"agree": 5, "disagree": 0}, "on_each_pair's_order": {"agree": 10, "disagree": 0}, "mean_difference": 0.104, "mean_absolute_difference_as_percent_of_the_mean_size": 5.4, "mean_absolute_difference_in_changes_between_members_as_percent_of_their_mean_size": 4.8}}}, {"quantity": "the threshold at 0 K of dissociative ionisation, in eV", "methods_and_checks": ["A threshold is the least energy that an electron has to bring for the parts at rest, with no barrier or resonance calculated, and a negative one means that the step gives out energy. Single points in PySCF, in a triple-zeta basis with diffuse functions (quadruple zeta for CCSD(T)), on ωB97X-D3(BJ) structures, with a shared spin–orbit shift and, unless the value is vertical, zero-point energy. A member may never have been made. Each ion has the lowest form that any start reached. Other isomers weren't searched for, and may lie lower. The check that follows covers only the members that are marked as within it. On 16 measured thresholds of dissociative ionisation (of halomethanes, three hydrides and three carbonyls), ωB97M-V is off by a mean of 0.25 eV (2.1%), which passes the limit of 3% that was set beforehand, as do its trends."], "members": [{"member": "e⁻ + GaH3(PMe3) → GaH2(PMe3)⁺ + H + 2 e⁻ (X = H)", "ωB97M-V": 8.67, "PBE0-D3(BJ)": 8.55, "r²SCAN-D4": 8.69, "B2GP-PLYP-D3(BJ)": 8.56, "CCSD(T)": 8.73}, {"member": "e⁻ + GaMe3(PMe3) → GaMe2(PMe3)⁺ + CH3 + 2 e⁻ (X = Me)", "ωB97M-V": 7.88, "PBE0-D3(BJ)": 7.75, "r²SCAN-D4": 7.68, "B2GP-PLYP-D3(BJ)": 7.8}, {"member": "e⁻ + GaF3(PMe3) → GaF2(PMe3)⁺ + F + 2 e⁻ (X = F)", "ωB97M-V": 11.78, "PBE0-D3(BJ)": 11.62, "r²SCAN-D4": 11.78, "B2GP-PLYP-D3(BJ)": 11.79}, {"member": "e⁻ + GaCl3(PMe3) → GaCl2(PMe3)⁺ + Cl + 2 e⁻ (X = Cl)", "ωB97M-V": 10.47, "PBE0-D3(BJ)": 10.39, "r²SCAN-D4": 10.46, "B2GP-PLYP-D3(BJ)": 10.43}, {"member": "e⁻ + GaBr3(PMe3) → GaBr2(PMe3)⁺ + Br + 2 e⁻ (X = Br)", "ωB97M-V": 9.72, "PBE0-D3(BJ)": 9.75, "r²SCAN-D4": 9.79, "B2GP-PLYP-D3(BJ)": 9.78}], "agreement": {"margin": 0.05, "all methods": {"on_each_member's_sign": {"agree": 5, "disagree": 0}, "on_each_pair's_order": {"agree": 10, "disagree": 0}}, "PBE0-D3(BJ) against ωB97M-V": {"on_each_member's_sign": {"agree": 5, "disagree": 0}, "on_each_pair's_order": {"agree": 10, "disagree": 0}, "mean_difference": -0.092, "mean_absolute_difference_as_percent_of_the_mean_size": 1.1, "mean_absolute_difference_in_changes_between_members_as_percent_of_their_mean_size": 4.5}, "r²SCAN-D4 against ωB97M-V": {"on_each_member's_sign": {"agree": 5, "disagree": 0}, "on_each_pair's_order": {"agree": 10, "disagree": 0}, "mean_difference": -0.024, "mean_absolute_difference_as_percent_of_the_mean_size": 0.6, "mean_absolute_difference_in_changes_between_members_as_percent_of_their_mean_size": 5.9}, "B2GP-PLYP-D3(BJ) against ωB97M-V": {"on_each_member's_sign": {"agree": 5, "disagree": 0}, "on_each_pair's_order": {"agree": 10, "disagree": 0}, "mean_difference": -0.032, "mean_absolute_difference_as_percent_of_the_mean_size": 0.6, "mean_absolute_difference_in_changes_between_members_as_percent_of_their_mean_size": 4.5}}}, {"quantity": "the threshold at 0 K of dissociative attachment, with the electron on what remains, in eV", "methods_and_checks": ["A threshold is the least energy that an electron has to bring for the parts at rest, with no barrier or resonance calculated, and a negative one means that the step gives out energy. Single points in PySCF, in a triple-zeta basis with diffuse functions (quadruple zeta for CCSD(T)), on ωB97X-D3(BJ) structures, with a shared spin–orbit shift and, unless the value is vertical, zero-point energy. A member may never have been made. Each ion has the lowest form that any start reached. Other isomers weren't searched for, and may lie lower. Thresholds of attachment aren't checked against measurements."], "members": [{"member": "e⁻ + GaH3(PMe3) → GaH2(PMe3)⁻ + H (X = H)", "ωB97M-V": 2.76, "PBE0-D3(BJ)": 2.71, "r²SCAN-D4": 2.72, "B2GP-PLYP-D3(BJ)": 2.82, "CCSD(T)": 2.77}, {"member": "e⁻ + GaMe3(PMe3) → GaMe2(PMe3)⁻ (as loosely held pieces) + CH3 (X = Me)", "note": "GaMe2(PMe3)⁻ has 1 stretched or broken Ga–P bond (5.17 Å). Without the long bond, its pieces are C2H6Ga (Hirshfeld charge -0.84) and C3H9P (Hirshfeld charge -0.16). So this value isn't comparable with an intact ion's. In r²SCAN-D4 the first search's form of GaMe2(PMe3)⁻ is lower than the one given, by up to 0.07 eV.", "ωB97M-V": 2.71, "PBE0-D3(BJ)": 2.78, "r²SCAN-D4": 2.66, "B2GP-PLYP-D3(BJ)": 2.84}, {"member": "e⁻ + GaF3(PMe3) → GaF2(PMe3)⁻ (as loosely held pieces) + F (X = F)", "note": "GaF2(PMe3)⁻ has 1 stretched or broken Ga–P bond (5.26 Å). Without the long bond, its pieces are GaF2 (Hirshfeld charge -0.87) and C3H9P (Hirshfeld charge -0.13). So this value isn't comparable with an intact ion's.", "ωB97M-V": 3.44, "PBE0-D3(BJ)": 3.56, "r²SCAN-D4": 3.69, "B2GP-PLYP-D3(BJ)": 3.71}, {"member": "e⁻ + GaCl3(PMe3) → GaCl2(PMe3)⁻ (as loosely held pieces) + Cl (X = Cl)", "note": "GaCl2(PMe3)⁻ has 1 stretched or broken Ga–P bond (5.78 Å). Without the long bond, its pieces are GaCl2 (Hirshfeld charge -0.85) and C3H9P (Hirshfeld charge -0.15). So this value isn't comparable with an intact ion's.", "ωB97M-V": 2.16, "PBE0-D3(BJ)": 2.37, "r²SCAN-D4": 2.41, "B2GP-PLYP-D3(BJ)": 2.4}, {"member": "e⁻ + GaBr3(PMe3) → GaBr2(PMe3)⁻ + Br (X = Br)", "ωB97M-V": 1.39, "PBE0-D3(BJ)": 1.63, "r²SCAN-D4": 1.67, "B2GP-PLYP-D3(BJ)": 1.67}], "agreement": {"margin": 0.05, "all methods": {"on_each_member's_sign": {"agree": 5, "disagree": 0}, "on_each_pair's_order": {"agree": 9, "disagree": 1}}, "PBE0-D3(BJ) against ωB97M-V": {"on_each_member's_sign": {"agree": 5, "disagree": 0}, "on_each_pair's_order": {"agree": 9, "disagree": 0, "too_close_to_tell": 1}, "mean_difference": 0.118, "mean_absolute_difference_as_percent_of_the_mean_size": 5.5, "mean_absolute_difference_in_changes_between_members_as_percent_of_their_mean_size": 15.3}, "r²SCAN-D4 against ωB97M-V": {"on_each_member's_sign": {"agree": 5, "disagree": 0}, "on_each_pair's_order": {"agree": 9, "disagree": 0, "too_close_to_tell": 1}, "mean_difference": 0.138, "mean_absolute_difference_as_percent_of_the_mean_size": 7.0, "mean_absolute_difference_in_changes_between_members_as_percent_of_their_mean_size": 20.2}, "B2GP-PLYP-D3(BJ) against ωB97M-V": {"on_each_member's_sign": {"agree": 5, "disagree": 0}, "on_each_pair's_order": {"agree": 9, "disagree": 0, "too_close_to_tell": 1}, "mean_difference": 0.196, "mean_absolute_difference_as_percent_of_the_mean_size": 7.9, "mean_absolute_difference_in_changes_between_members_as_percent_of_their_mean_size": 12.3}}}]}